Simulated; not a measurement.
{"material": "amorphous SiO₂/largely crystalline HfO₂ with an oxide layer of 75% Al and 25% Ca", "family": "dipole layers between amorphous silica and largely crystalline hafnia", "design": {"dopant": "Ca", "codopant": "Al", "share": 75}, "added_cations_1e14_per_cm2": {"Al": 5.44, "Ca": 1.81}, "method": "Learned potentials made this structure. NEP89 quenched the two films, and PET-MAD relaxed them, and then, with every mass set to 25 u, melted the middle of the stack at 5000 K, held it at 3200 K for 4.5 ps, cooled it to 1400 K in 9 ps and then to 100 K, and relaxed it. r²SCAN at 500 eV (PAW, Γ point, dipole correction) then relaxed it for up to 12 steps, towards 0.12 eV/Å. Atoms tagged 0 stayed where the potentials put them, and those tagged 2 moved as one body. The undoped stacks' and crystalline oxides' values were calculated beforehand in the DFT code, with the same PAW files. A threshold shift is the vacuum step of a blank, which is the same stack with a layer of HfO₂, less this stack's.", "check_against_measurements": "This method missed its check: for six elements, differences between mean shifts were 0.32 V off, where 0.25 was allowed and predicting no change gives 0.44. That supports a large change's direction, and not its size. The other quantities are unchecked. Measured with Al alone, in other stacks: +40 mV for each 10¹⁴/cm² (Suarez-Segovia et al., IEEE Electron Device Letters), and +0.12 V for 0.56 nm of its oxide (Zheng et al., IEEE Transactions on Electron Devices, 2022). No measured shift was compared for Ca.", "limits": "There is no silicon channel, gate metal or fixed charge, and the layer was put at the interface by hand. The potentials have no explicit long-range electrostatics. PET-MAD's energies favour large dipoles more than r²SCAN's do, so it probably exaggerates differences between layers. The slab's free faces can set its gap. The melt's height is fixed by an assumed volume for each oxide, which the added thickness mostly repeats.", "note": "This is one small glass. Its step scatters from glass to glass by 0.6 to 1.2 V, depending on the layer, so only the mean of many is a prediction. A state's shares are as the DFT code divides it among the atoms, and another division would give other shares.", "zero_of_the_shifts": "The blank only adds HfO₂ to HfO₂, which should shift nothing, yet its vacuum step lies 0.26 ± 0.05 V from that of the stack with no layer, for an unknown cause. So the zero of these shifts is unsure by about that much, and those from the blank were mostly more negative than the measured ones. This layer's mean shift is negative from the blank and positive from the stack with no layer, so the calculation doesn't show which way it moves a threshold.", "threshold_shift_of_all_cells_V": {"mean": -0.211, "standard_error": 0.076, "cells": 126, "mean_from_the_stack_with_no_layer": 0.06}, "r2SCAN": {"vacuum_step_hafnia_less_silica_eV": -0.112, "slab_gap_eV": 4.053, "highest_filled_state_shares": {"O": 0.95, "Si": 0.0, "Hf": 0.05, "Al": 0.0, "Ca": 0.0}, "lowest_empty_state_shares": {"O": 0.55, "Si": 0.06, "Hf": 0.24, "Al": 0.02, "Ca": 0.12}, "threshold_shift_V": -1.783, "largest_force_left_eV_per_angstrom": 0.056, "dopants": {"Al": {"effective_coordination_number": 3.96, "oxygen_bond_angstrom": 1.773, "share_of_its_oxygens_on_Si": 0.43, "share_of_its_oxygens_on_Hf": 0.62}, "Ca": {"effective_coordination_number": 5.61, "oxygen_bond_angstrom": 2.388, "share_of_its_oxygens_on_Si": 0.46, "share_of_its_oxygens_on_Hf": 0.46}}, "Si_O_Si_bridges": 43, "oxygens_on_one_Si": 10, "O_O_bonds": 0}, "structure_from_the_learned_potentials": {"cell_angstrom": [10.5, 10.5, 28.0], "elements": "O O O O Si Si O Si Si Si Si O O Si O O O O Si O O O Si O O O Si Si O Si Si Si Si O O O O Si O O O Si O Si O O O O Si O O O O O O Si Si O Si O O O O O Si O O O O Si O O Hf O O O O O O O O O O O O O O Hf O Hf O Hf O O Hf O O O O O Hf Hf O Hf O O O O O Hf O Hf Hf Hf O Hf O Hf O Hf O O O O O O Hf Hf Hf O Hf O O O Hf Hf Hf O O O O Hf Hf O Al O Al O O Al O O O O Al O O Ca O Al Al O Ca", "tags": "1110011010111111010010010010010001010111011110111000001101001110101001011121111211222112221122121211212122222221122212121212111222121121211211121111111111111111111", "positions_angstrom": [[1.506, 2.945, 9.953], [9.877, 6.762, 14.534], [0.664, 4.052, 13.227], [1.158, 9.436, 7.1], [10.282, 9.322, 7.906], [6.777, 5.38, 12.139], [3.391, 2.152, 11.729], [3.871, 9.848, 6.414], [10.467, 2.545, 12.987], [7.702, 5.45, 6.366], [3.698, 0.246, 9.282], [4.543, 9.979, 10.41], [1.609, 5.277, 11.078], [9.105, 6.945, 13.103], [6.243, 9.39, 12.153], [9.087, 2.821, 12.216], [6.388, 6.367, 6.167], [1.433, 8.946, 11.749], [8.786, 3.986, 8.759], [4.925, 8.612, 6.244], [10.196, 4.628, 9.245], [4.45, 1.598, 8.736], [5.206, 7.167, 6.927], [9.492, 9.919, 12.026], [5.641, 7.363, 8.492], [8.546, 9.056, 5.326], [4.805, 8.832, 11.511], [4.771, 2.083, 7.223], [7.656, 3.997, 5.631], [1.256, 4.498, 9.681], [1.164, 9.407, 5.488], [3.706, 4.853, 7.823], [9.131, 0.048, 5.729], [4.712, 5.056, 9.135], [3.899, 6.18, 6.887], [7.944, 3.345, 9.96], [9.299, 10.493, 7.359], [7.692, 2.791, 11.431], [7.784, 0.31, 13.84], [4.663, 7.38, 10.801], [9.624, 7.906, 7.446], [10.458, 8.869, 11.16], [3.939, 8.711, 12.849], [8.899, 9.625, 13.491], [5.322, 0.98, 13.558], [0.422, 7.996, 5.08], [2.259, 0.562, 9.952], [6.728, 5.935, 10.618], [5.428, 6.395, 9.751], [3.931, 3.467, 6.991], [6.352, 2.299, 7.09], [4.395, 0.877, 6.179], [0.125, 0.099, 5.023], [2.744, 9.601, 5.23], [1.45, 5.104, 16.3], [2.037, 1.804, 10.952], [9.46, 7.758, 5.81], [9.861, 7.414, 11.737], [7.792, 2.586, 6.437], [8.871, 6.288, 5.59], [6.599, 3.764, 12.141], [7.045, 1.315, 11.477], [5.66, 6.038, 13.073], [8.246, 1.367, 5.447], [6.501, 0.405, 12.682], [8.867, 2.793, 7.648], [0.891, 1.588, 12.088], [2.251, 5.004, 8.521], [7.91, 5.144, 7.971], [1.83, 5.113, 12.673], [3.472, 9.816, 8.002], [10.361, 9.201, 9.564], [1.976, 0.133, 15.912], [3.123, 5.795, 19.359], [1.424, 9.487, 22.974], [6.623, 5.748, 15.632], [3.956, 6.566, 15.098], [5.617, 2.47, 19.412], [5.649, 6.17, 18.79], [6.667, 5.989, 22.977], [0.528, 7.889, 16.855], [6.033, 1.028, 17.458], [1.739, 7.737, 21.158], [9.482, 9.492, 22.925], [9.478, 5.996, 22.932], [2.893, 7.558, 17.484], [3.027, 2.612, 19.29], [5.519, 0.74, 22.546], [4.269, 4.247, 20.964], [8.111, 5.993, 21.455], [8.185, 8.113, 16.711], [4.449, 7.848, 18.779], [4.269, 0.74, 20.96], [6.994, 4.242, 21.162], [7.263, 6.355, 17.496], [6.993, 0.741, 21.161], [0.578, 5.839, 18.921], [4.225, 5.999, 22.923], [8.152, 5.973, 19.346], [6.526, 3.938, 17.548], [5.523, 4.241, 22.549], [4.337, 0.911, 18.816], [6.993, 7.741, 21.164], [4.824, 4.322, 18.947], [1.742, 0.74, 21.157], [9.521, 0.741, 20.971], [9.481, 2.491, 22.926], [6.668, 9.491, 22.977], [1.739, 4.243, 21.152], [2.857, 9.489, 21.441], [4.226, 9.492, 22.914], [9.807, 0.695, 18.616], [2.119, 6.91, 15.799], [0.276, 0.739, 22.552], [9.52, 4.243, 20.972], [5.518, 7.74, 22.55], [8.188, 9.898, 19.191], [0.277, 4.24, 22.553], [5.796, 8.084, 17.123], [0.274, 7.738, 22.556], [2.858, 9.156, 19.38], [1.423, 5.986, 22.976], [0.233, 9.533, 19.093], [1.424, 2.493, 22.969], [5.432, 9.628, 19.073], [3.77, 4.154, 17.335], [3.916, 2.364, 13.63], [2.859, 5.991, 21.444], [8.109, 9.491, 21.454], [4.226, 2.492, 22.913], [9.521, 4.539, 18.864], [6.667, 2.491, 22.973], [2.53, 1.55, 14.646], [3.418, 0.297, 17.146], [8.111, 2.491, 21.452], [1.21, 7.913, 18.855], [2.858, 2.492, 21.439], [9.833, 9.576, 14.783], [8.437, 2.484, 19.137], [9.521, 7.738, 20.971], [0.373, 3.139, 18.272], [1.98, 4.355, 18.195], [6.987, 9.725, 17.688], [4.268, 7.739, 20.961], [4.524, 5.248, 14.169], [1.825, 6.57, 13.38], [9.676, 8.094, 15.813], [10.12, 1.968, 14.449], [8.91, 5.195, 17.066], [6.921, 2.354, 18.247], [7.865, 2.968, 15.34], [3.239, 4.442, 13.185], [0.531, 0.697, 17.026], [8.261, 5.624, 12.772], [8.644, 1.429, 15.302], [8.081, 8.192, 13.5], [2.047, 8.835, 14.795], [5.84, 7.748, 14.785], [5.104, 3.677, 14.735], [6.53, 3.991, 15.767], [2.275, 8.317, 13.116], [8.464, 0.62, 16.86], [9.976, 4.396, 15.381]]}, "structure_after_r2SCAN": {"cell_angstrom": [10.5, 10.5, 28.0], "elements": "O O O O Si Si O Si Si Si Si O O Si O O O O Si O O O Si O O O Si Si O Si Si Si Si O O O O Si O O O Si O Si O O O O Si O O O O O O Si Si O Si O O O O O Si O O O O Si O O Hf O O O O O O O O O O O O O O Hf O Hf O Hf O O Hf O O O O O Hf Hf O Hf O O O O O Hf O Hf Hf Hf O Hf O Hf O Hf O O O O O O Hf Hf Hf O Hf O O O Hf Hf Hf O O O O Hf Hf O Al O Al O O Al O O O O Al O O Ca O Al Al O Ca", "tags": "1110011010111111010010010010010001010111011110111000001101001110101001011121111211222112221122121211212122222221122212121212111222121121211211121111111111111111111", "positions_angstrom": [[1.406, 2.885, 9.788], [9.809, 6.768, 14.428], [0.599, 3.997, 13.188], [1.158, 9.436, 7.1], [10.282, 9.322, 7.906], [6.681, 5.356, 12.115], [3.27, 2.259, 11.635], [3.871, 9.848, 6.414], [10.4, 2.503, 12.926], [7.702, 5.45, 6.366], [3.672, 0.261, 9.272], [4.504, 10.002, 10.408], [1.632, 5.153, 11.067], [9.035, 6.907, 13.006], [6.182, 9.35, 12.093], [8.984, 2.782, 12.221], [6.388, 6.367, 6.167], [1.392, 8.913, 11.638], [8.786, 3.986, 8.759], [4.925, 8.612, 6.244], [10.178, 4.664, 9.229], [4.45, 1.598, 8.736], [5.206, 7.167, 6.927], [9.436, 9.891, 11.955], [5.641, 7.363, 8.492], [8.546, 9.056, 5.326], [4.739, 8.816, 11.464], [4.771, 2.083, 7.223], [7.656, 3.997, 5.631], [1.237, 4.466, 9.649], [1.164, 9.407, 5.488], [3.706, 4.853, 7.823], [9.131, 0.048, 5.729], [4.718, 5.043, 9.115], [3.899, 6.18, 6.887], [7.932, 3.348, 9.943], [9.299, 10.493, 7.359], [7.618, 2.771, 11.393], [7.667, 0.284, 13.719], [4.571, 7.376, 10.741], [9.624, 7.906, 7.446], [10.401, 8.839, 11.11], [3.882, 8.686, 12.809], [8.779, 9.598, 13.388], [5.172, 0.946, 13.398], [0.422, 7.996, 5.08], [2.222, 0.546, 9.907], [6.688, 5.955, 10.604], [5.394, 6.393, 9.742], [3.931, 3.467, 6.991], [6.352, 2.299, 7.09], [4.395, 0.877, 6.179], [0.125, 0.099, 5.023], [2.744, 9.601, 5.23], [1.353, 5.143, 16.103], [1.948, 1.815, 10.86], [9.46, 7.758, 5.81], [9.792, 7.379, 11.637], [7.792, 2.586, 6.437], [8.871, 6.288, 5.59], [6.509, 3.739, 12.073], [6.966, 1.292, 11.372], [5.532, 6.001, 13.003], [8.246, 1.367, 5.447], [6.395, 0.394, 12.578], [8.867, 2.793, 7.648], [0.776, 1.57, 11.956], [2.251, 5.004, 8.521], [7.91, 5.144, 7.971], [1.799, 5.055, 12.68], [3.472, 9.816, 8.002], [10.321, 9.212, 9.533], [1.664, 0.188, 15.71], [2.857, 5.785, 19.136], [1.121, 9.467, 22.75], [6.213, 5.66, 15.459], [3.764, 6.647, 14.955], [5.304, 2.461, 19.224], [5.389, 6.204, 18.589], [6.364, 5.969, 22.753], [0.288, 7.878, 16.714], [5.78, 1.044, 17.253], [1.436, 7.717, 20.933], [9.179, 9.472, 22.7], [9.175, 5.976, 22.708], [2.65, 7.565, 17.306], [2.654, 2.574, 19.049], [5.216, 0.719, 22.321], [3.966, 4.226, 20.74], [7.808, 5.973, 21.231], [7.9, 8.096, 16.464], [4.181, 7.87, 18.575], [3.966, 0.72, 20.735], [6.692, 4.221, 20.937], [6.976, 6.38, 17.282], [6.69, 0.721, 20.937], [0.305, 5.801, 18.746], [3.922, 5.979, 22.698], [7.877, 5.99, 19.1], [6.353, 3.938, 17.433], [5.22, 4.221, 22.325], [4.03, 0.915, 18.591], [6.69, 7.721, 20.939], [4.6, 4.358, 18.762], [1.439, 0.719, 20.933], [9.218, 0.721, 20.747], [9.178, 2.471, 22.702], [6.365, 9.471, 22.753], [1.436, 4.223, 20.927], [2.554, 9.469, 21.217], [3.923, 9.472, 22.69], [9.484, 0.543, 18.486], [1.905, 6.953, 15.601], [-0.027, 0.719, 22.328], [9.217, 4.223, 20.748], [5.216, 7.72, 22.325], [7.87, 9.791, 19.003], [-0.026, 4.22, 22.328], [5.518, 8.091, 16.899], [-0.029, 7.718, 22.331], [2.582, 9.17, 19.165], [1.12, 5.966, 22.751], [-0.05, 9.445, 18.971], [1.121, 2.473, 22.744], [5.139, 9.652, 18.846], [3.577, 4.122, 17.152], [3.803, 2.393, 13.554], [2.556, 5.971, 21.22], [7.806, 9.471, 21.229], [3.923, 2.472, 22.689], [9.222, 4.557, 18.619], [6.364, 2.47, 22.749], [2.354, 1.61, 14.499], [3.133, 0.289, 16.909], [7.808, 2.47, 21.227], [0.967, 7.86, 18.673], [2.555, 2.472, 21.215], [9.667, 9.588, 14.714], [8.192, 2.428, 18.94], [9.218, 7.718, 20.747], [0.019, 3.351, 17.645], [1.75, 4.338, 17.972], [6.69, 9.719, 17.474], [3.965, 7.719, 20.737], [4.576, 5.244, 14.341], [1.694, 6.563, 13.262], [9.446, 8.057, 15.677], [10.07, 1.84, 14.361], [8.604, 5.254, 16.789], [6.644, 2.33, 18.112], [7.832, 2.878, 15.284], [3.191, 4.458, 13.28], [0.27, 0.717, 16.928], [8.179, 5.585, 12.717], [8.586, 1.319, 15.222], [7.996, 8.154, 13.376], [1.852, 8.89, 14.625], [5.584, 7.866, 14.554], [5.069, 3.549, 14.675], [6.497, 3.903, 15.665], [2.203, 8.285, 13.012], [8.23, 0.472, 16.708], [9.952, 4.192, 15.448]]}, "run_times": ["melt and quench of 2 cells with the learned potential PET-MAD, 64 runs (163 atoms): 1,989 to 5,285 s each on 4 vCPUs (AMD EPYC, Intel Xeon).", "r²SCAN relaxation, 127 runs (163 atoms): 100 to 832 s each on 16 vCPUs (AMD EPYC, Intel Xeon).", "HSE06 single point, 4 runs (163 atoms): 403 to 799 s each on 16 vCPUs (AMD EPYC, Intel Xeon)."]}